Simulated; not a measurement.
{"series": "ZnO with n Cd on cation sites, in a cell of 48 formula units, as a film at +1% strain", "what_changes": "the number n", "about": "These values are gathered from the members' own records, and the series may have further members that aren't given here. A pair of members is compared in the methods that have both. The methods disagree on it if two put it in opposite orders, each by more than any stated margin, and it's otherwise too close to tell if one is within that margin. Signs are counted likewise. A percentage is null where the mean size is within the margin. Agreement between methods doesn't show that they're right.", "quantities": [{"quantity": "the wurtzite phase's gap, in eV", "methods_and_checks": ["DFT, from structures that the learned potential PET-MAD proposed. Each semilocal functional has its own relaxations, and any other method is a single point on those of r²SCAN+rVV10. A film is a bulk cell, strained from its own composition's stress-free wurtzite phase. The gap counts a defect's level. The nearest checks against measurements follow. The HSE06 gap, against AlScN, AlBN, AlYN and ZnMgO films: 12% off on 13 values (mark 10%); the changes are 39% off; 7 of 8 go the right way. This missed our marks."], "members": [{"member": "n = 0 (Zn48O48)", "r²SCAN+rVV10": 1.22, "r²SCAN": 1.27, "PBEsol": 0.73, "LDA": 0.82, "HSE06": 2.57, "G₀W₀@r²SCAN": 3.09}, {"member": "n = 4 (Zn44Cd4O48)", "r²SCAN+rVV10": 1.05, "r²SCAN": 1.1, "PBEsol": 0.58, "LDA": 0.65, "HSE06": 2.36}, {"member": "n = 12 (Zn36Cd12O48)", "r²SCAN+rVV10": 0.78, "r²SCAN": 0.83, "PBEsol": 0.33, "LDA": 0.38, "HSE06": 2.02}], "agreement": {"margin": 0.03, "all methods": {"on_each_member's_sign": {"agree": 3, "disagree": 0}, "on_each_pair's_order": {"agree": 3, "disagree": 0}}, "r²SCAN against r²SCAN+rVV10": {"on_each_member's_sign": {"agree": 3, "disagree": 0}, "on_each_pair's_order": {"agree": 3, "disagree": 0}, "mean_difference": 0.05, "mean_absolute_difference_as_percent_of_the_mean_size": 4.9, "mean_absolute_difference_in_changes_between_members_as_percent_of_their_mean_size": 0.0}, "PBEsol against r²SCAN+rVV10": {"on_each_member's_sign": {"agree": 3, "disagree": 0}, "on_each_pair's_order": {"agree": 3, "disagree": 0}, "mean_difference": -0.47, "mean_absolute_difference_as_percent_of_the_mean_size": 46.2, "mean_absolute_difference_in_changes_between_members_as_percent_of_their_mean_size": 9.1}, "LDA against r²SCAN+rVV10": {"on_each_member's_sign": {"agree": 3, "disagree": 0}, "on_each_pair's_order": {"agree": 3, "disagree": 0}, "mean_difference": -0.4, "mean_absolute_difference_as_percent_of_the_mean_size": 39.3, "mean_absolute_difference_in_changes_between_members_as_percent_of_their_mean_size": 0.0}, "HSE06 against r²SCAN+rVV10": {"on_each_member's_sign": {"agree": 3, "disagree": 0}, "on_each_pair's_order": {"agree": 3, "disagree": 0}, "mean_difference": 1.3, "mean_absolute_difference_as_percent_of_the_mean_size": 127.9, "mean_absolute_difference_in_changes_between_members_as_percent_of_their_mean_size": 25.0}}}, {"quantity": "the barrier to uniform reversal by the layered hexagonal structure, in meV per formula unit", "methods_and_checks": ["DFT, from structures that the learned potential PET-MAD proposed. Each semilocal functional has its own relaxations, and any other method is a single point on those of r²SCAN+rVV10. A film is a bulk cell, strained from its own composition's stress-free wurtzite phase. A barrier is its top over the starting state, so it leaves out the larger climb from any lower structure on the way. Barriers have no measured values. The nearest checks against measurements follow, for r²SCAN+rVV10. The steepest slope of a uniform reversal's energy against its polarisation, in stress-free cells, against alloy films' coercive fields: 4.0 times as large on 9 values (mark 50%). This missed our marks. In clamped AlScN it's 6 times. Films switch by nuclei and moving walls. That slope's relative changes, against those of coercive fields: the changes are 39% off; 12 of 14 go the right way. This met our marks."], "members": [{"member": "n = 0 (Zn48O48)", "r²SCAN+rVV10": 197.8, "r²SCAN": 199.0, "PBEsol": 198.6, "LDA": 214.3, "HSE06": 235.6, "RPA@r²SCAN": 222.1}, {"member": "n = 4 (Zn44Cd4O48)", "r²SCAN+rVV10": 192.8, "r²SCAN": 194.1, "PBEsol": 194.3, "LDA": 209.5, "HSE06": 229.9}, {"member": "n = 12 (Zn36Cd12O48)", "r²SCAN+rVV10": 179.9, "r²SCAN": 181.9, "PBEsol": 183.2, "LDA": 196.9, "HSE06": 217.2}], "agreement": {"margin": 2.0, "all methods": {"on_each_member's_sign": {"agree": 3, "disagree": 0}, "on_each_pair's_order": {"agree": 3, "disagree": 0}}, "r²SCAN against r²SCAN+rVV10": {"on_each_member's_sign": {"agree": 3, "disagree": 0}, "on_each_pair's_order": {"agree": 3, "disagree": 0}, "mean_difference": 1.5, "mean_absolute_difference_as_percent_of_the_mean_size": 0.8, "mean_absolute_difference_in_changes_between_members_as_percent_of_their_mean_size": 4.5}, "PBEsol against r²SCAN+rVV10": {"on_each_member's_sign": {"agree": 3, "disagree": 0}, "on_each_pair's_order": {"agree": 3, "disagree": 0}, "mean_difference": 1.87, "mean_absolute_difference_as_percent_of_the_mean_size": 1.0, "mean_absolute_difference_in_changes_between_members_as_percent_of_their_mean_size": 14.0}, "LDA against r²SCAN+rVV10": {"on_each_member's_sign": {"agree": 3, "disagree": 0}, "on_each_pair's_order": {"agree": 3, "disagree": 0}, "mean_difference": 16.7, "mean_absolute_difference_as_percent_of_the_mean_size": 8.8, "mean_absolute_difference_in_changes_between_members_as_percent_of_their_mean_size": 2.8}, "HSE06 against r²SCAN+rVV10": {"on_each_member's_sign": {"agree": 3, "disagree": 0}, "on_each_pair's_order": {"agree": 3, "disagree": 0}, "mean_difference": 37.4, "mean_absolute_difference_as_percent_of_the_mean_size": 19.7, "mean_absolute_difference_in_changes_between_members_as_percent_of_their_mean_size": 3.9}}}, {"quantity": "the barrier on the lowest free path found, in meV per formula unit", "methods_and_checks": ["DFT, from structures that the learned potential PET-MAD proposed. Each semilocal functional has its own relaxations, and any other method is a single point on those of r²SCAN+rVV10. A film is a bulk cell, strained from its own composition's stress-free wurtzite phase. A barrier is its top over the starting state, so it leaves out the larger climb from any lower structure on the way. On a free path the rows of atoms needn't reverse in step, so its barrier depends on the cell's size. The main method is r²SCAN+rVV10. The other methods have only the saddle that is highest in the main one. Barriers have no measured values. The nearest checks against measurements follow, for r²SCAN+rVV10. The steepest slope of a uniform reversal's energy against its polarisation, in stress-free cells, against alloy films' coercive fields: 4.0 times as large on 9 values (mark 50%). This missed our marks. In clamped AlScN it's 6 times. Films switch by nuclei and moving walls. That slope's relative changes, against those of coercive fields: the changes are 39% off; 12 of 14 go the right way. This met our marks."], "members": [{"member": "n = 0 (Zn48O48)", "r²SCAN+rVV10": 63.8, "r²SCAN": 58.9, "PBEsol": 56.9, "LDA": 64.1, "HSE06": 56.9}, {"member": "n = 4 (Zn44Cd4O48)", "r²SCAN+rVV10": 60.0, "r²SCAN": 55.1, "PBEsol": 53.3, "LDA": 60.2, "HSE06": 53.1}, {"member": "n = 12 (Zn36Cd12O48)", "r²SCAN+rVV10": 54.0, "r²SCAN": 49.1, "PBEsol": 48.0, "LDA": 54.4, "HSE06": 47.3}], "agreement": {"margin": 2.0, "all methods": {"on_each_member's_sign": {"agree": 3, "disagree": 0}, "on_each_pair's_order": {"agree": 3, "disagree": 0}}, "r²SCAN against r²SCAN+rVV10": {"on_each_member's_sign": {"agree": 3, "disagree": 0}, "on_each_pair's_order": {"agree": 3, "disagree": 0}, "mean_difference": -4.9, "mean_absolute_difference_as_percent_of_the_mean_size": 8.3, "mean_absolute_difference_in_changes_between_members_as_percent_of_their_mean_size": 0.0}, "PBEsol against r²SCAN+rVV10": {"on_each_member's_sign": {"agree": 3, "disagree": 0}, "on_each_pair's_order": {"agree": 3, "disagree": 0}, "mean_difference": -6.53, "mean_absolute_difference_as_percent_of_the_mean_size": 11.0, "mean_absolute_difference_in_changes_between_members_as_percent_of_their_mean_size": 9.2}, "LDA against r²SCAN+rVV10": {"on_each_member's_sign": {"agree": 3, "disagree": 0}, "on_each_pair's_order": {"agree": 3, "disagree": 0}, "mean_difference": 0.3, "mean_absolute_difference_as_percent_of_the_mean_size": 0.5, "mean_absolute_difference_in_changes_between_members_as_percent_of_their_mean_size": 2.0}, "HSE06 against r²SCAN+rVV10": {"on_each_member's_sign": {"agree": 3, "disagree": 0}, "on_each_pair's_order": {"agree": 3, "disagree": 0}, "mean_difference": -6.83, "mean_absolute_difference_as_percent_of_the_mean_size": 11.5, "mean_absolute_difference_in_changes_between_members_as_percent_of_their_mean_size": 2.0}}}, {"quantity": "the polarisation that reverses by the layered hexagonal structure, in μC/cm²", "methods_and_checks": ["DFT, from structures that the learned potential PET-MAD proposed. Each semilocal functional has its own relaxations, and any other method is a single point on those of r²SCAN+rVV10. A film is a bulk cell, strained from its own composition's stress-free wurtzite phase. The nearest checks against measurements follow, for r²SCAN+rVV10. The polarisation, against the remanent one of AlScN, AlBN, AlYN, AlGdN, GaScN and ZnMgO films: 7% off on 15 values (mark 10%); the changes are 37% off; 6 of 6 go the right way. This met our marks."], "members": [{"member": "n = 0 (Zn48O48)", "r²SCAN+rVV10": 81.1, "r²SCAN": 80.5, "PBEsol": 81.5, "LDA": 83.7}, {"member": "n = 4 (Zn44Cd4O48)", "r²SCAN+rVV10": 78.8, "r²SCAN": 78.4, "PBEsol": 79.4, "LDA": 81.6}, {"member": "n = 12 (Zn36Cd12O48)", "r²SCAN+rVV10": 74.3, "r²SCAN": 74.1, "PBEsol": 75.3, "LDA": 77.3}], "agreement": {"margin": 0.3, "all methods": {"on_each_member's_sign": {"agree": 3, "disagree": 0}, "on_each_pair's_order": {"agree": 3, "disagree": 0}}, "r²SCAN against r²SCAN+rVV10": {"on_each_member's_sign": {"agree": 3, "disagree": 0}, "on_each_pair's_order": {"agree": 3, "disagree": 0}, "mean_difference": -0.4, "mean_absolute_difference_as_percent_of_the_mean_size": 0.5, "mean_absolute_difference_in_changes_between_members_as_percent_of_their_mean_size": 5.9}, "PBEsol against r²SCAN+rVV10": {"on_each_member's_sign": {"agree": 3, "disagree": 0}, "on_each_pair's_order": {"agree": 3, "disagree": 0}, "mean_difference": 0.667, "mean_absolute_difference_as_percent_of_the_mean_size": 0.9, "mean_absolute_difference_in_changes_between_members_as_percent_of_their_mean_size": 8.8}, "LDA against r²SCAN+rVV10": {"on_each_member's_sign": {"agree": 3, "disagree": 0}, "on_each_pair's_order": {"agree": 3, "disagree": 0}, "mean_difference": 2.8, "mean_absolute_difference_as_percent_of_the_mean_size": 3.6, "mean_absolute_difference_in_changes_between_members_as_percent_of_their_mean_size": 5.9}}}]}